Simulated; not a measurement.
{"formula": "PbSn3Cl8", "space_group": "Pm-3m", "property": "refractive index and optical absorption", "method": {"name": "r²SCAN+rVV10 by independent particles, moved to HSE06's gap, without excitons, local fields, phonons or spin–orbit coupling", "program": "dft", "known_error": "In our tests on 54 crystals with direct gaps over 1.2 eV, it missed the refractive index measured below the gap by 3% on average, while Abbe numbers were about a quarter too high, and absorption near the edge was often only half the measured."}, "notes": ["If p, d or f levels of Pb form a band edge, spin–orbit coupling mixes them, which can brighten a weak or forbidden transition, though not one that parity forbids.", "The onsets share the error of HSE06's gap. In our tests on ten halides of Tl or Pb, HSE06 without spin–orbit coupling missed the measured gap by 0.3 eV on average, either way.", "In our tests on five halides of Tl or Pb, HSE06's gap with the coupling was 0.4 to 1.0 eV narrower than the measured one.", "The remaining notes are on the crystal's structure and ground state.", "Without spin–orbit coupling, the gap in r²SCAN+rVV10 of a halide of Tl or Pb is typically about 10% too narrow.", "With spin–orbit coupling a gap in r²SCAN+rVV10 is usually too narrow, so it needn't be nearer the real one than the gap without."], "caution": "Some of these results are doubtful; see the notes after them.", "structure": {"cell": {"a": 6.893}, "sites": [["Pb", "1a", 0, 0, 0], ["Sn", "3c", 0, 0.5, 0.5], ["Cl", "8g", 0.2515, 0.2515, 0.2515]], "relaxed_in": "r²SCAN+rVV10", "starting_structure": "a calculated one from the Alexandria database"}, "values": {"refractive_index_at_long_wavelengths": 2.18, "electronic_permittivity": 4.73, "refractive_index_at_589_nm": 2.26, "abbe_number": 18, "onset_of_direct_absorption_at_1_per_μm_eV": 4.33, "onset_above_band_gap_eV": 0.81, "onset_of_direct_absorption_at_10_per_μm_eV": 4.55, "direct_absorption_at_589_nm_per_μm": 0, "efficiency_of_an_ideal_solar_cell_0.5_μm_thick_by_direct_absorption_percent": 0.0}, "ground_state": {"method": "r²SCAN+rVV10", "program": "dft", "energy_above_hull_meV_per_atom": 63, "magnetic_order": "none"}, "notes_on_the_results": {"notes": ["Every transition is moved up by 0.61 eV, which makes the least direct gap 3.99 eV, as in HSE06. The band gap in HSE06 is 3.52 eV, and without phonons nothing is absorbed between the two.", "The transition across r²SCAN+rVV10's least direct gap, at X, is forbidden or nearly so: its Kane energy 2|p|²/m is under 0.01 eV. The first transition at that point whose mean Kane energy is 1 eV or more lies 0.63 eV higher.", "Direct absorption that is under 1 per μm, but can still matter in a thick piece, begins at the least direct gap of 3.99 eV.", "Up to 11 eV, the mean ε₂, smoothed by 0.1 eV, has peaks of 9.2 at 5.5 eV and 11 at 7.3 eV.", "Spin–orbit coupling, which is left out, narrows the least direct gap by 0.15 eV, and may move the onsets by as much.", "The remaining notes are on the crystal's structure and ground state.", "The crystal's relaxation began in space group R-3m with 12 atoms in the primitive cell, and ended within 0.03 Å of the higher symmetry of space group Pm-3m.", "The crystal's strongest bonds, judged by their lengths, formed layers before its relaxation, and now form a three-dimensional network."]}, "run_times": {"this_property": ["HSE06 single point (12 atoms, 32 k-points): 11 s on 16 vCPUs (Intel Xeon).", "r²SCAN+rVV10 single point with independent-particle optics (12 atoms, 54 k-points, 115 bands, k·p interpolation between the k-points): 84 s on 4 vCPUs (Intel Xeon).", "r²SCAN+rVV10 single point with independent-particle optics (12 atoms, 54 k-points, 1 k-point for the optics, 26 empty bands): 36 s on 4 vCPUs (Intel Xeon).", "Together these used 11 vCPU-minutes."]}}